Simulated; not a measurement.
{"material": "amorphous Hf₄₀Si₃₄Al₂₆ oxynitride with 50% N", "nominal_atomic_percent": {"Al": 10.42, "Hf": 16.03, "N": 29.97, "O": 29.97, "Si": 13.62}, "how_its_cells_were_made": "The learned potential PET-MAD-S 1.6 cooled 6 melts of about 101 atoms (starting temperature 4200 to 4500 K) at 93 to 99 K/ps, with its pressure corrected to DFT's, to 45% of their starting temperature, and then to 300 K in a few ps. VASP, in r²SCAN+rVV10 without spin, then relaxed each glass's atoms and volume at 0 K. Springs kept the hot anions from pairing. So fast a quench leaves more disorder than a real glass has, and the composition may really crystallise or unmix.", "cell": "Number 5 of 6. One cell's values scatter about the glass's.", "atoms_in_the_cell": {"Al": 10, "Hf": 16, "N": 30, "O": 30, "Si": 14}, "structure": {"method": "A learned potential's quench, last relaxed in r²SCAN+rVV10 by our DFT code.", "cubic_cell_side_angstrom": 10.768, "positions_angstrom": {"Al": [[4.01, 8.73, 9.68], [7.82, 3.11, 10.16], [2.84, 2.76, 3.68], [2.7, 0.42, 5.33], [10.67, 9.73, 5.04], [1.87, 9.09, 7.31], [2.88, 4.66, 9.14], [0.26, 4.08, 2.76], [4.91, 3.01, 9.65], [3.41, 3.1, 6.73]], "Hf": [[6.03, 6.12, 9.95], [2.28, 2.99, 0.86], [0.36, 7.44, 9.0], [0.51, 7.59, 2.29], [6.23, 2.84, 4.81], [3.62, 8.93, 2.11], [8.51, 6.12, 1.36], [5.44, 1.33, 7.52], [7.81, 0.49, 9.47], [5.45, 9.9, 4.44], [8.64, 9.23, 3.24], [5.98, 3.81, 1.82], [10.67, 6.84, 5.71], [1.29, 10.16, 10.7], [5.38, 5.26, 6.94], [3.56, 5.55, 3.48]], "N": [[7.0, 5.99, 8.11], [10.49, 9.15, 9.73], [10.6, 8.15, 4.09], [7.67, 7.09, 3.33], [3.63, 2.02, 8.31], [2.64, 7.04, 2.22], [9.48, 8.2, 1.5], [4.75, 4.79, 9.16], [2.26, 1.58, 2.38], [7.24, 4.64, 0.21], [8.94, 7.0, 9.96], [8.81, 9.88, 5.23], [9.26, 5.37, 5.18], [5.17, 8.27, 3.18], [6.47, 2.11, 2.9], [6.3, 10.48, 8.31], [9.2, 0.49, 2.6], [5.21, 5.66, 2.29], [2.75, 2.18, 5.38], [1.65, 3.4, 9.6], [8.05, 8.53, 7.67], [5.3, 3.31, 6.64], [0.04, 9.16, 6.82], [1.48, 9.58, 1.94], [8.07, 1.7, 0.69], [2.96, 4.77, 7.29], [6.49, 2.2, 9.19], [1.72, 7.23, 7.21], [3.5, 10.32, 3.75], [2.12, 4.21, 2.72]], "O": [[1.11, 0.06, 4.45], [6.87, 10.3, 2.88], [9.19, 2.43, 9.18], [4.49, 3.62, 3.7], [1.3, 7.12, 0.0], [9.84, 6.51, 7.63], [4.43, 2.98, 0.6], [10.59, 2.91, 1.45], [10.16, 3.01, 6.78], [0.8, 1.24, 8.15], [8.12, 2.85, 5.3], [2.31, 1.07, 10.37], [2.33, 9.09, 9.06], [5.33, 8.09, 8.67], [3.88, 9.73, 0.33], [9.11, 0.44, 7.72], [5.78, 8.84, 6.11], [6.53, 5.12, 5.11], [3.98, 6.25, 5.49], [10.55, 3.27, 4.19], [3.03, 10.13, 6.62], [4.0, 7.18, 10.58], [10.56, 0.64, 0.21], [7.83, 4.65, 2.84], [1.52, 5.83, 5.04], [2.74, 5.02, 0.19], [6.72, 7.27, 0.93], [5.77, 0.9, 5.52], [7.9, 9.65, 10.58], [10.4, 5.67, 2.15]], "Si": [[7.56, 1.01, 2.31], [6.34, 8.95, 7.63], [9.53, 3.62, 5.37], [2.06, 1.92, 8.99], [2.72, 6.54, 0.61], [10.06, 1.88, 7.92], [6.12, 7.1, 2.48], [2.54, 6.06, 6.33], [9.13, 9.66, 6.89], [1.95, 0.09, 2.98], [9.75, 1.48, 1.29], [8.37, 6.92, 8.29], [7.84, 5.6, 4.23], [9.14, 8.61, 10.64]]}}, "density": {"method": "The volume that VASP's r²SCAN+rVV10 gave after the learned potential's quench.", "known_error": "It was 4% from the measured density (root mean square) in 45 oxide glasses and dense films.", "g_per_cm3": 5.88}, "thermal_conductivity": {"method": "Calculated by the harmonic theory of Allen and Feldman, in r²SCAN+rVV10 without spin, by our plane-wave PAW DFT code. That relaxed the cell's atoms again at its volume, to 0.003 eV/Å, and found its force constants by perturbation theory, at 500 eV and Γ. They were interpolated to 4×4×4 wavevectors, with the long-ranged forces of the Born charges. A mode's diffusivity sums its couplings to the others by the heat flux, and we gave that sum's delta function a Gaussian's standard deviation of 1.4 meV, which is four spacings of the lower half of the modes. The modes have Bose–Einstein statistics, and the structure is frozen at every temperature. Anharmonicity, the long free paths of sound waves, any electrons' heat and a film's interfaces are left out.", "known_error": "It usually reads low, and it failed its check on films. For about 55 bulk oxide glasses at room temperature, it gave a median 0.8 of the measured value, and 0.65 to 1.1 for eight in ten. About a quarter of those were measured as diffusivities, which we multiplied by our own heat capacities. For 19 oxide and nitride films the median was 0.8 too, but that range was 0.5 to 1.6, and it predicted the changes between one laboratory's films no better than assuming none. In–Zn and In–Ga–Zn oxides read 0.45 to 0.75, and no oxide of Hf or Zr could be checked. Other temperatures are nearly unchecked, and the cold values can be much lower still, as Si₃N₄'s was at 100 K.", "at_300_k_w_per_m_k": 0.671, "along_x_y_and_z_at_300_k_w_per_m_k": [0.65, 0.624, 0.738], "by_temperature_w_per_m_k": {"100 K": 0.306, "150 K": 0.433, "200 K": 0.533, "250 K": 0.611, "300 K": 0.671, "400 K": 0.752, "500 K": 0.802, "600 K": 0.834}}, "dielectric_response": {"method": "Perturbation theory in r²SCAN+rVV10 by our DFT code, on a shifted 2×2×2 mesh, with the ions' part from the harmonic modes at Γ. One soft mode can dominate that part in a cell.", "known_error": "These weren't themselves checked against measurements. In 356 oxide cells both constants were a median 2% above those of a method in VASP, whose static constant erred by about 25% against measured oxides. That one was 1.6 to 1.8 times too high for five of nine films with much La or Zr, and only 0.4 to 0.6 of the four highest measured constants, those of Nb₂O₅, SrTa₂O₆, LaLuO₃ and a bismuth borate.", "electronic_dielectric_constant": 4.29, "static_dielectric_constant": 12.7, "mean_born_charges_e": {"Al": 2.66, "Hf": 4.56, "N": -2.69, "O": -2.21, "Si": 3.39}}, "run_times": ["r²SCAN+rVV10 relaxation, perturbation theory with a field and Allen–Feldman sums in our DFT code (100 atoms): 476 s on 16 vCPUs (AMD EPYC)."]}